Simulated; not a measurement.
{"formula": "Ca2Pd4AlSi3", "space_group": "P-4m2", "property": "Bader charges", "method": {"name": "r²SCAN, with Bader's analysis of the density", "program": "our DFT code", "known_error": "In our tests on over 100 crystals, our DFT code's and VASP's mean charges of an element differed by 0.01 e in the median, and by about 0.3 e at most, in perchlorates, where our DFT code's match a calculation with all the electrons."}, "notes": ["Sites are numbered by element in the order of the structure's list, and are given only where an element's atoms differ by 0.05 e or more.", "A Bader charge is not an oxidation state: in a salt it's usually smaller, and in an alloy it also counts how the atoms share the space.", "Our own script averages the atoms' charges, and gives any maximum of the density on a bond between two like atoms of a non-metal or metalloid to those atoms.", "Electrons between the atoms, as in an electride, count as an atom's unless the density has a maximum there."], "values": {"mean_charges_e": {"Ca": 1.42, "Pd": -1.29, "Al": 1.68, "Si": 0.21}, "charges_of_unlike_sites_e": {"Pd1": -0.83, "Pd2": -0.83, "Pd3": -1.75, "Si1": 0.01, "Si2": 0.3}, "mean_basin_volumes_Å3": {"Ca": 13.3, "Pd": 23.1, "Al": 8.6, "Si": 16.5}}, "structure": {"cell": {"a": 4.169, "c": 10.179}, "sites": [["Ca", "2g", 0, 0.5, 0.248], ["Pd", "1a", 0, 0, 0], ["Pd", "1b", 0.5, 0.5, 0], ["Pd", "2g", 0, 0.5, 0.6363], ["Al", "1c", 0.5, 0.5, 0.5], ["Si", "1d", 0, 0, 0.5], ["Si", "2g", 0, 0.5, 0.8735]], "relaxed_in": "r²SCAN", "starting_structure": "a calculated one from the Alexandria database"}, "ground_state": {"method": "r²SCAN", "program": "our DFT code", "energy_above_hull_meV_per_atom": 44, "magnetic_order": "none"}, "run_times": {"this_property": ["Our DFT code, r²SCAN single point with Bader charges (10 atoms, 486 k-points): 41 s on 4 vCPUs (Intel Xeon)."]}}